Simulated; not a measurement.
{"formula": "Rb2UI2Br4", "space_group": "C2/m", "property": "magnetic ordering temperature, exchange couplings and magnons", "method": {"name": "r²SCAN+U (U = 1 eV on uranium) fit to collinear orders' energies, with a classical Monte Carlo", "program": "The DFT code and UppASD 6.0.2", "known_error": "Our tests had too few crystals with such spins to give its error."}, "notes": ["These values belong to the calculated collinear order, which may well not be the real one, and another order would have others.", "The couplings are from the energies of collinear orders, with the relaxed crystal held. 14 runs were made, in cells of up to 36 atoms. The k-meshes have 9 to 18 points. The order's distortion, which is averaged out of the structure, is left out of these runs too. It lowers the calculated order, so the model can understate that order's stability and its ordering temperature.", "The Curie–Weiss temperature is much rougher than an ordering temperature, and can have the wrong sign where couplings compete.", "With the same couplings, quantum spins S would have mean-field and Curie–Weiss temperatures (S + 1)/S times as large as these classical ones.", "With a U the couplings and magnons may still be too strong. Classical spins order too low, which can hide that in the temperature.", "The remaining notes are on the crystal's structure and ground state.", "The ground state's moments on uranium are the spins alone, without the orbital moments that spin–orbit coupling brings. The real moments on uranium, and their order, may be quite different, or they may vanish.", "In our tests on UO₂, CeO₂ and CeF₃, the gap in r²SCAN+U was about 1 to 3 eV too narrow (against the measured gaps in Chen and Kaltsoyannis, J. Phys. Chem. C 126, 11426, 2022; Lukens et al., Chemical Science, 2023; and Itoh et al., Journal of Luminescence, 2009).", "r²SCAN+U can choose the wrong magnetic order, or give one to a crystal that really has none."], "caution": "Some of these results are doubtful; see the notes after them.", "structure": {"cell": {"a": 14.244, "b": 7.847, "c": 8.024, "beta": 123.81}, "sites": [["Rb", "4i", 0.2487, 0, 0.786], ["U", "2a", 0, 0, 0], ["I", "4i", 0.2527, 0, 0.3258], ["Br", "8j", 0.0374, 0.2482, 0.797]], "relaxed_in": "r²SCAN+U (U = 1 eV on uranium)", "starting_structure": "a calculated one from the Alexandria database"}, "values": {"curie_temperature_K": null}, "ground_state": {"method": "r²SCAN+U", "program": "dft", "energy_above_hull_meV_per_atom": 6, "magnetic_order": "ferromagnetic", "kind_of_order_is_decided_in_this_method": false}, "notes_on_the_results": {"notes": ["The fit is too poor for any of the figures below to be given as a value. Such a misfit comes from couplings of more than two spins, from orbitals that are filled differently in different orders, or from longer couplings than could be fitted.", "They are fitted to E = −Σ J e·e over pairs of unit vectors, so a positive J favours parallel spins. There are 4 couplings, out to 8.2 Å, which take in those of longer bonds. Of the couplings, 2 are too small to tell from none, and taken as none. The fit misses the energies by 0.01 meV per spin, where those energies span 0.10 meV per spin. The spins are U 2.0 μB, by the orders' net moments. Spin–orbit coupling is left out, and the functional describes the f moments of U badly, so what follows may be far from the truth.", "The chief couplings in meV, each with the first atom's number of such neighbours: U–U −0.02 (2 at 8.02 Å), +0.02 (4 at 8.13 Å).", "All of one atom's couplings add up to: U +0.04 meV.", "Cooled in UppASD, the model ends in another collinear order, 0.04 meV per spin below this order. That gain is 66.4% of the cooled state's energy. In that state the U–U pairs at 8.02 Å that are parallel in this order have a mean cosine of −1.00.", "In a classical Monte Carlo (UppASD) the cooled state orders at 0.32 K, against 0.44 K in mean field. That state isn't the collinear order that was calculated. The order's stiffness depends on distant couplings, which stand in for all longer ones, so the Monte Carlo's figure is rough. The Curie–Weiss temperature is +0.15 K for these classical spins.", "The remaining notes are on the crystal's structure and ground state.", "The magnetic order is undecided, since the lowest states are too close to rank with confidence. The spins lie 7.8 Å or more apart and hardly couple, so they would be paramagnetic at all but the lowest temperatures.", "An order of the f orbitals strains the crystal by up to 0.8% and shifts atoms by up to 0.07 Å, which is averaged out in the structure that is given."]}, "run_times": {"this_property": ["r²SCAN+U single point, 9 runs (spin-polarised): from 1.8 min (18 atoms, 18 k-points) to 16 min (36 atoms, 9 k-points) on 16 vCPUs (Intel Xeon), summing to 60 min.", "r²SCAN+U single point, 5 runs (18 atoms, spin-polarised): from 9.8 min to 17 min (both of those: 15 k-points) on 4 vCPUs (Intel Xeon), summing to 67 min.", "UppASD, classical Heisenberg Monte Carlo temperature scan with the model's ground state (1 spin and 3 couplings per cell, supercells of some thousands of spins): 23 s on 16 vCPUs (AMD EPYC).", "Together these used 21 vCPU-hours."]}}